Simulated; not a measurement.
{"formula": "Tl2HI2", "space_group": "C2/m", "property": "relaxed structure and formation energy", "method": {"name": "r²SCAN+rVV10", "program": "our DFT code"}, "notes": ["A learned potential took the relaxation's first steps, and DFT finished it. No distortion of lower symmetry was looked for, except any that an order of spins or orbitals brings, so the crystal may be unstable against one.", "The values with spin–orbit coupling rest on a further run, with no atom moved. All the others leave it out. In our tests on six compounds, our DFT code and VASP differed by 0.01 eV per atom on average in the coupling's effect on the formation energy.", "The hull is built from a list of measured and predicted phases of these elements, in the same method. Most of those were relaxed by a learned potential and then loosely by DFT, which in a few left the potential's cell as it was.", "Without spin–orbit coupling, which lowers free atoms of Tl, Pb, Bi and Po, the cohesive energy is too high.", "The formation energy leaves out zero-point energy, which matters with so much hydrogen.", "A label such as I1 counts that element's sites, in the structure's order.", "The formation energy is relative to hcp Tl, H₂ molecules and solid I₂.", "Our list of phases has no other structure of this formula, so none was compared.", "Without spin–orbit coupling, the gap in r²SCAN+rVV10 of a halide of Tl or Pb is typically about 10% too narrow.", "With spin–orbit coupling a gap in r²SCAN+rVV10 is usually too narrow, so it needn't be nearer the real one than the gap without."], "values": {"formation_energy_eV_per_atom": -0.513, "energy_above_hull_meV_per_atom": 67, "cohesive_energy_eV_per_atom": 2.5, "band_gap_eV": 2.23, "gap_is_direct": false, "least_direct_gap_eV": 2.26, "density_g_per_cm3": 6.52, "volume_Å3_per_atom": 33.78, "magnetic_order": "none", "formation_energy_with_spin_orbit_eV_per_atom": -0.449, "band_gap_with_spin_orbit_eV": 1.93, "least_direct_gap_with_spin_orbit_eV": 1.94, "dimensions_of_bonding": 3, "is_polar": false, "nearest_neighbours_Å": {"H–H": 0.75, "Tl–H": 3.06, "Tl–I": 3.29}, "neighbours": {"Tl": "1 H at 3.06 Å, 6 I at 3.29 to 3.92 Å and 1 Tl at 3.70 Å", "H": "1 H at 0.75 Å and 2 Tl at 3.06 Å", "I1": "6 Tl (2 at 3.29, 2 at 3.54 and 2 at 3.92 Å)", "I2": "6 Tl (2 at 3.36, 2 at 3.52 and 2 at 3.60 Å)"}, "lowest_mixture_of_other_formulas": [{"formula": "TlI", "space_group": "Cmcm", "share_of_atoms": 0.8, "formation_energy_eV_per_atom": -0.724, "structure_is_from": "the Materials Project"}, {"formula": "H2", "space_group": "I4/mmm", "share_of_atoms": 0.2, "formation_energy_eV_per_atom": -0.004, "structure_is_from": "the Materials Project"}], "energy_above_that_mixture_meV_per_atom": 67}, "structure": {"cell": {"a": 10.64, "b": 7.825, "c": 8.169, "beta": 96.64}, "sites": [["Tl", "8j", 0.1009, 0.2365, 0.7313], ["H", "4g", 0, 0.4524, 0], ["I", "4i", 0.1813, 0, 0.0978], ["I", "4i", 0.3318, 0, 0.5968]], "relaxed_in": "r²SCAN+rVV10", "before_relaxation": {"source": "a calculated one from the Alexandria database", "space_group": "C2/m", "cell": {"a": 10.885, "b": 8.143, "c": 8.362, "beta": 94.38}, "sites": [["Tl", "8j", 0.1169, 0.2433, 0.7376], ["H", "4g", 0, 0.4539, 0], ["I", "4i", 0.1736, 0, 0.0981], ["I", "4i", 0.335, 0, 0.5975]]}}, "notes_on_the_results": {"notes": ["Through its 1 H and 6 I, Tl shares faces with 3 Tl, edges with 7 Tl, and corners with 8 Tl.", "No moments survive from a start with parallel spins.", "The band gap is indirect, from the zone-boundary point k = (1, 0, 0) to a point near k = (0.83, 0, 0.19). At their nearest, the two edges' k-points lie 0.17 Å⁻¹ apart. The least direct gap lies at the zone-boundary point k = (1, 0, 0). Here k is in the reciprocal axes of the conventional cell."], "on_the_method": {"known_error": "On compounds with a large volume per atom in our tests, it missed measured formation enthalpies by 0.06 eV per atom and volumes by 1.7% on average. Its competing phases and elements may have used any of our builds. Put on one zero, their energies agreed within 0.13 meV per atom in nine of ten, but about one magnetic run in fifty ended in another state."}}, "run_times": {"relaxation_and_ground_state": ["The learned potential PET-MAD, first guess at the structure, which DFT may not use (10 atoms): 8 s on 4 vCPUs (AMD EPYC).", "Our DFT code, r²SCAN+rVV10 single point, 2 runs (10 atoms): 7 s (18 k-points) and 19 s (30 k-points, spin-polarised) on 4 vCPUs (Intel Xeon).", "Our DFT code, r²SCAN+rVV10 relaxation, 2 runs (10 atoms): 7 s (30 k-points, 10 steps) and 20 s (128 k-points, 2 steps) on 16 vCPUs.", "Our DFT code, r²SCAN+rVV10 single point with band energies (10 atoms, 30 k-points, bands at 78 k-points): 14 s on 16 vCPUs (Intel Xeon).", "Our DFT code, r²SCAN+rVV10 single point with band energies, 3 runs (10 atoms, 30 k-points): from 8 s (bands at 10 k-points) to 12 s (bands at 32 k-points) on 4 vCPUs (Intel Xeon), summing to 30 s.", "Our DFT code, r²SCAN+rVV10+SOC single point with band energies, 2 runs (10 atoms, 18 k-points): 5 s (with a search for the band edges over many further k-points) and 8 s (bands at 12 k-points) on 16 vCPUs.", "Together these used 19 vCPU-minutes."]}}